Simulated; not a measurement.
{"formula": "SrC2", "space_group": "I4/mmm", "property": "electric field gradients and quadrupole couplings", "method": {"name": "r²SCAN", "program": "dft", "known_error": "In our tests on 74 crystals, 83 quadrupole couplings of various elements lay typically 10% from the measured ones, and within 25% four times in five, though small ones can be far off."}, "notes": ["The gradients are for atoms at rest. Vzz is the tensor's principal value of largest size. A coupling is the size of eQVzz/h, for the isotope's tabulated quadrupole moment Q (Stone, IAEA, INDC(NDS)-0833, 2021).", "The remaining notes are on the crystal's structure and ground state.", "The gap in r²SCAN is typically 20 to 30% too narrow, by our tests."], "values": {"sites": {"Sr": {"Vzz_1e21_V_per_m2": -6.15, "asymmetry": 0.0, "Vzz_axis": "along c (towards a neighbouring C)", "isotope": "87Sr", "quadrupole_coupling_size_MHz": 45.3, "highest_NQR_line_MHz": 7.56}, "C": {"Vzz_1e21_V_per_m2": -7.14, "asymmetry": 0.0}}}, "structure": {"cell": {"a": 4.101, "c": 6.806}, "sites": [["Sr", "2a", 0, 0, 0], ["C", "4e", 0, 0, 0.408]], "relaxed_in": "r²SCAN", "starting_structure": "a calculated one from the Materials Project"}, "ground_state": {"method": "r²SCAN", "program": "dft", "energy_above_hull_meV_per_atom": 11, "magnetic_order": "none"}, "run_times": {"this_property": ["r²SCAN single point with electric field gradients (3 atoms, 9×9×9 k-mesh): 3 s on 4 vCPUs (AMD EPYC)."]}}